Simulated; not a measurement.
{"formula": "Ba3MnTi2O8", "space_group": "P-3m1", "property": "relaxed structure and formation energy", "method": {"name": "r²SCAN+U (U = 1.7 eV on Mn and 1.4 eV on Ti)", "program": "dft", "known_error": "On oxides and halides with a U in our tests, it missed measured formation enthalpies by 0.03 eV per atom and volumes by 1% on average. Its competing phases and elements may have used any of our builds. Put on one zero, their energies agreed within 0.13 meV per atom in nine of ten, but about one magnetic run in fifty ended in another state."}, "notes": ["A learned potential took the relaxation's first steps, and DFT finished it. No distortion of lower symmetry was looked for, except any that an order of spins or orbitals brings, so the crystal may be unstable against one.", "The hull is built from a list of measured and predicted phases of these elements, in the same method. Most of those were relaxed by a learned potential and then loosely by DFT, which in a few left the potential's cell as it was.", "The energies of the metals with a U, and of O₂, F₂ and Cl₂, each have a shift that is fitted to measured formation enthalpies.", "A label such as Ba1 counts that element's sites, in the structure's order.", "The formation energy is relative to bcc Ba, Mn's fitted energy, Ti's fitted energy and O₂'s fitted energy.", "Our list of phases has no other structure of this formula, so none was compared.", "In our tests on oxides of divalent Mn or Ni, the gap in r²SCAN with a U was mostly too narrow, by up to 1.8 eV.", "r²SCAN+U can choose the wrong magnetic order, or give one to a crystal that really has none."], "caution": "Some of these results are doubtful; see the notes after them.", "structure": {"cell": {"a": 5.853, "c": 7.489}, "sites": [["Ba", "1a", 0, 0, 0], ["Ba", "2d", "1/3", "2/3", 0.3501], ["Mn", "1b", 0, 0, 0.5], ["Ti", "2d", "1/3", "2/3", 0.784], ["O", "2d", "1/3", "2/3", 0.0214], ["O", "6i", 0.1683, 0.8317, 0.6849]], "relaxed_in": "r²SCAN+U (U = 1.7 eV on Mn and 1.4 eV on Ti)", "before_relaxation": {"source": "a calculated one from the Alexandria database", "space_group": "P-3m1", "cell": {"a": 5.926, "c": 7.573}, "sites": [["Ba", "1a", 0, 0, 0], ["Ba", "2d", "1/3", "2/3", 0.3475], ["Mn", "1b", 0, 0, 0.5], ["Ti", "2d", "1/3", "2/3", 0.7813], ["O", "2d", "1/3", "2/3", 0.0175], ["O", "6i", 0.1685, 0.8315, 0.6842]]}}, "values": {"formation_energy_eV_per_atom": -3.127, "energy_above_hull_meV_per_atom": 25, "band_gap_eV": 3.63, "gap_is_direct": false, "least_direct_gap_eV": 3.73, "density_g_per_cm3": 5.16, "volume_Å3_per_atom": 15.87, "magnetic_order": "ferromagnetic", "kind_of_order_is_decided_in_this_method": false, "net_moment_μB_per_formula_unit": 5.0, "dimensions_of_bonding": 3, "is_polar": false, "nearest_neighbours_Å": {"Ti–O": 1.78, "Mn–O": 2.2, "Ba–O": 2.46}, "neighbours": {"Ba1": "12 O (6 at 2.91 and 6 at 3.38 Å) [distorted BaO₁₂ icosahedron]", "Ba2": "10 O (1 at 2.46, 6 at 2.94 and 3 at 3.01 Å)", "Mn": "6 O at 2.20 Å [MnO₆ octahedron, angles 85 to 95°]", "Ti": "4 O (1 at 1.78 and 3 at 1.83 Å) [TiO₄ tetrahedron, angles 105 to 114°]", "O1": "1 Ti at 1.78 Å and 4 Ba (1 at 2.46 and 3 at 3.38 Å)", "O2": "1 Ti at 1.83 Å, 1 Mn at 2.20 Å (Ti–O–Mn 165°) and 4 Ba (1 at 2.91, 2 at 2.94 and 1 at 3.01 Å)"}, "shortest_distances_of_other_pairs_Å": {"Ba–Ti": 3.25, "Ba–Mn": 3.56, "Mn–Ti": 3.99}, "lowest_mixture_of_other_formulas": [{"formula": "Ba3Ti2O7", "space_group": "Fmm2", "share_of_atoms": 0.857, "formation_energy_eV_per_atom": -3.348, "structure_is_from": "the Materials Project"}, {"formula": "MnO", "space_group": "Fm-3m", "share_of_atoms": 0.143, "formation_energy_eV_per_atom": -1.97, "structure_is_from": "the Materials Project"}], "energy_above_that_mixture_meV_per_atom": 25}, "notes_on_the_results": {"notes": ["The lowest orders that were compared lie within 1 meV per magnetic atom of each other, so in this method the crystal would order only below about 10 K, if at all, unless other pairs of spins couple more strongly.", "Through its 12 O, Ba1 shares faces with 6 Ba and 2 Mn, edges with 6 Ba and 6 Ti, and corners with 6 Ba. Through its 10 O, Ba2 shares faces with 6 Ba, 3 Mn and 1 Ti, edges with 3 Ti, and corners with 9 Ba and 1 Ti. Through its 6 O, Mn shares faces with 8 Ba, and corners with 6 Ti. Through its 4 O, Ti shares a face with 1 Ba, edges with 6 Ba, and corners with 1 Ba and 3 Mn.", "The magnetic order is undecided, since the lowest states are too close to rank with confidence.", "The gap depends on the order: in r²SCAN+U and on the same k-points, another state, with opposed spins and no net moment, has a gap that is 0.05 eV wider.", "Occupations of the d shells' natural orbitals, out of 1 for each spin, with U = 1.7 eV on Mn and 1.4 eV on Ti: Mn, majority 0.99 × 3, 0.98 × 2 and minority 0.09 × 2, 0.03 × 3; Ti, majority 0.28, 0.27 × 2, 0.21 × 2 and minority 0.27, 0.26 × 2, 0.20 × 2.", "The band gap runs from the top of the valence bands at A in the majority spin to the bottom of the conduction bands at Γ in the other. The least direct gap within one spin lies at Γ."]}, "run_times": {"relaxation_and_ground_state": ["The learned potential PET-OMat, first guess at the structure, which DFT may not use (14 atoms): 13 s on 4 vCPUs (AMD EPYC).", "r²SCAN+U single point, 4 runs (spin-polarised): from 10 s (14 atoms, 48 k-points, light settings) to 22 s (28 atoms, 32 k-points, light settings) on 4 vCPUs (AMD EPYC), summing to 59 s.", "r²SCAN+U single point, 5 runs (spin-polarised): from 8 s (14 atoms, 240 k-points) to 13 s (28 atoms, 24 k-points, light settings) on 16 vCPUs (AMD EPYC), summing to 52 s.", "r²SCAN+U relaxation (14 atoms, 48 k-points, spin-polarised, 6 steps): 11 s on 16 vCPUs (AMD EPYC).", "r²SCAN+U single point with band energies, 2 runs (14 atoms, 288 k-points, spin-polarised): 9 s (bands at 12 k-points) and 15 s (bands at 38 k-points) on 16 vCPUs (AMD EPYC).", "Together these used 28 vCPU-minutes."]}}